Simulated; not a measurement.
{"formula": "Cs2AgTaS4", "space_group": "Fddd", "property": "Seebeck coefficient against doping and temperature", "of": {"carriers": "electrons"}, "method": {"name": "Boltzmann equation at a constant relaxation time, on HSE06's bands with spin–orbit coupling, as our own script fitted them to its levels and r²SCAN's", "program": "The DFT code and BoltzTraP2 26.3.1", "known_error": "In our only tests with gaps over 1 eV in r²SCAN, on three oxides and TiCoSb, whose gaps reach 2.2 eV, it fell short of all 14 measured coefficients, typically by a third. Our checks add no k-points between the lines that a note describes, so a value can occasionally be off by several times what they show, above all where many bands cross near an edge, as in a supercell."}, "notes": ["Each mass is that of one parabolic band with as many electrons and the same conductivity or Seebeck coefficient.", "The values without an axis are for grains of all orientations side by side.", "While one sign of carrier conducts, the coefficient depends on how the relaxation time changes with energy, and not on its length. The second set of values has scattering in proportion to the density of states, which in doped crystals missed measurements by more, nearly always falling short, and sometimes had the wrong sign.", "The highest power factor is sought among the dopings of 10¹⁷ to 10²¹ per cm³ that give the coefficient the carriers' own sign, and leave the Fermi level within 0.5 eV of the gap.", "Doping only moves the Fermi level in the static crystal's bands, which is crude at 10²¹ per cm³. Phonon drag and polarons are left out, and whether the crystal can be so doped or so heated isn't calculated.", "The remaining notes are on the crystal's structure and ground state.", "r²SCAN+rVV10 puts Cu's and Ag's filled d levels too high, so such a compound's gap is typically 0.6 to 1.1 eV too narrow, and can close."], "values": {"net_doping_per_cm3": [1e+18, 1e+19, 1e+20, 1e+21], "seebeck_coefficient_microvolt_per_K": {"300 K": [-609, -411, -224, -77], "600 K": [-704, -506, -309, -124], "900 K": [-748, -550, -352, -159]}, "seebeck_coefficient_with_scattering_by_density_of_states_microvolt_per_K": {"300 K": [-531, -334, -148, -32], "600 K": [-637, -439, -244, -69], "900 K": [-694, -496, -299, -110]}, "seebeck_coefficient_by_axis_microvolt_per_K": {"a": {"300 K": [-624, -427, -239, -81], "600 K": [-711, -512, -315, -125], "900 K": [-749, -551, -353, -156]}, "b": {"300 K": [-589, -392, -208, -78], "600 K": [-699, -501, -306, -130], "900 K": [-757, -559, -362, -174]}, "c": {"300 K": [-572, -374, -183, -42], "600 K": [-669, -471, -275, -103], "900 K": [-725, -527, -330, -143]}}, "conductivity_over_relaxation_time_1e18_per_ohm_m_s": {"300 K": [0.015, 0.15, 1.4, 9.2], "600 K": [0.0091, 0.09, 0.88, 6.7], "900 K": [0.0062, 0.062, 0.6, 5.0]}, "conductivity_over_relaxation_time_by_axis_1e18_per_ohm_m_s": {"a": {"300 K": [0.028, 0.28, 2.7, 21], "600 K": [0.019, 0.19, 1.9, 15], "900 K": [0.013, 0.13, 1.3, 11]}, "b": {"300 K": [0.009, 0.089, 0.79, 4.6], "600 K": [0.005, 0.05, 0.48, 3.6], "900 K": [0.0034, 0.034, 0.33, 2.8]}, "c": {"300 K": [0.0072, 0.07, 0.61, 2.4], "600 K": [0.0032, 0.032, 0.3, 1.9], "900 K": [0.0019, 0.019, 0.18, 1.4]}}, "fermi_level_above_the_conduction_band_bottom_eV": {"300 K": [-0.12, -0.06, 0.01, 0.1], "600 K": [-0.31, -0.19, -0.07, 0.07], "900 K": [-0.53, -0.35, -0.17, 0.03]}, "conductivity_mass_in_electron_masses": {"300 K": [1.9, 1.9, 2.1, 3.1], "600 K": [3.1, 3.1, 3.2, 4.2], "900 K": [4.6, 4.6, 4.7, 5.7]}, "seebeck_mass_in_electron_masses": {"300 K": [2.4, 2.5, 2.5, 2.7], "600 K": [2.5, 2.5, 2.5, 2.4], "900 K": [2.4, 2.4, 2.4, 2.2]}, "highest_power_factor_over_relaxation_time_1e10_W_per_m_K2_s": {"300 K": 7.9, "600 K": 12, "900 K": 13}, "doping_at_that_power_factor_per_cm3": {"300 K": 3e+20, "600 K": 5e+20, "900 K": 7e+20}, "seebeck_coefficient_at_that_power_factor_microvolt_per_K": {"300 K": -152, "600 K": -184, "900 K": -193}, "gap_of_these_bands_eV": 3.47}, "structure": {"origin_choice": 2, "cell": {"a": 5.954, "b": 14.031, "c": 24.372}, "sites": [["Cs", "16g", 0.125, 0.125, 0.4452], ["Ag", "8a", 0.125, 0.125, 0.125], ["Ta", "8b", 0.125, 0.125, 0.625], ["S", "32h", 0.0907, 0.2789, 0.9297]], "relaxed_in": "r²SCAN+rVV10", "starting_structure": "a measured one from the Crystallography Open Database"}, "ground_state": {"method": "r²SCAN+rVV10", "program": "dft", "energy_above_hull_meV_per_atom": 0, "magnetic_order": "none"}, "notes_on_the_results": {"notes": ["The bands are r²SCAN's, corrected by a fit to HSE06's own levels at 36 k-points. Near the edges the fit misses a point that is left out of it by about 2 meV, on average.", "The bands have a gap of 3.47 eV, against a gap of 2.83 eV in r²SCAN with spin–orbit coupling.", "The sums count the calculated bands' states within 1.2 eV of the band edges, with BoltzTraP2's limit on the Fermi function's argument (fd._FD_XMAX) set to 60. For the second set, our script finds the mean squared velocity at each energy in bins of 0.005 meV, on up to eight randomly shifted k-meshes.", "BoltzTraP2 interpolated the bands from 536 k-points that symmetry leaves distinct, and misses further points near the edges by about 1 meV. The crystal's lattice planes lie up to 12.2 Å apart, so each k-point near a band edge was put on a line of 16 across the zone, at right angles to those planes. As a check, the sums were repeated with lines of half as many, and with a Fourier series that is smoother from one line to the next, each time with other random shifts. That changes the given tables of Seebeck coefficients and conductivities by 2% or less, with a coefficient's size taken as at least 86 μV/K and at most 500."]}, "run_times": {"this_property": ["r²SCAN single point, 2 runs (16 atoms): 13 s (20 k-points) and 31 s (80 k-points) on 4 vCPUs (AMD EPYC).", "r²SCAN single point with band energies, 3 runs (16 atoms, 20 k-points): from 12 s (bands at 45 k-points) to 12 s (bands at 52 k-points) on 16 vCPUs (AMD EPYC), summing to 36 s.", "r²SCAN+SOC single point with band energies, 7 runs (16 atoms, 20 k-points): from 17 s (bands at 6 k-points) to 58 s (bands at 56 k-points) on 16 vCPUs (AMD EPYC), summing to 4.2 min.", "Gaussian-process model of a hybrid's correction to the bands, 3 runs: 1 to 2 s each on 4 vCPUs, summing to 5 s.", "HSE06+SOC single point with band energies, 3 runs (16 atoms, 12 k-points, light settings): from 90 s (bands at 9 k-points) to 2.0 min (bands at 12 k-points) on 32 vCPUs (AMD EPYC), summing to 5.2 min.", "r²SCAN+SOC single point with band energies, 5 runs (16 atoms, 20 k-points): from 66 s (bands at 77 k-points) to 4.5 min (bands at 78 k-points) on 16 vCPUs (Intel Xeon), summing to 11 min.", "BoltzTraP2, band interpolation and Boltzmann transport, 3 runs (16 atoms, 17 bands): from 12 s (290 irreducible k-points) to 15 s (536 irreducible k-points) on 4 vCPUs (AMD EPYC), summing to 42 s.", "Together these used 7.0 vCPU-hours."]}}